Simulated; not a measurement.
{"formula": "Ag2ZnGeS4", "space_group": "I-4", "property": "point defect", "of": {"defect": "Yb on Ag's site", "site": ["Ag", "2c", 0, 0.5, 0.25]}, "method": {"name": "r²SCAN supercell at one k-point, searched from several starting structures in PBEsol, corrected for its size, and set against HSE06's band edges", "program": "VASP 6.6.1, with our DFT code for the band edges and the permittivity, and pydefect 0.10.1 for the correction", "known_error": "Levels of a 4f shell weren't checked against measurement, but in r²SCAN Eu's lay 1.1 and 2.9 eV nearer the valence band, in two crystals, than an empirical model of spectra puts them; formation energies were 0.5 eV off for Schottky and Frenkel pairs, nearly all in halides, and a like calculation of neutral oxygen vacancies was 0.8 eV off."}, "notes": ["Only the nearest neighbours are listed, so longer bonds may be left out.", "The remaining notes are on the crystal's structure and ground state.", "r²SCAN puts Cu's and Ag's filled d levels too high, so such a compound's gap is typically 0.6 to 1.1 eV too narrow, and can close."], "caution": "Some of these results are doubtful; see the notes after them.", "values": {"stable_charges": null, "transition_levels": null, "formation_energy_with_fermi_level_at_valence_band_top_eV": null, "formation_energy_with_fermi_level_in_mid_gap_eV": null}, "structure": {"cell": {"a": 5.743, "c": 10.414}, "sites": [["Ag", "2a", 0, 0, 0], ["Ag", "2c", 0, 0.5, 0.25], ["Zn", "2b", 0, 0, 0.5], ["Ge", "2d", 0, 0.5, 0.75], ["S", "8g", 0.2101, 0.2598, 0.6275]], "relaxed_in": "r²SCAN", "starting_structure": "a calculated one from the Materials Project"}, "ground_state": {"method": "r²SCAN", "program": "our DFT code", "energy_above_hull_meV_per_atom": 0, "magnetic_order": "none"}, "notes_on_the_results": {"notes": ["Charges from +2 to −1 were calculated, in a supercell of 48 atoms whose images lie 10.5 Å apart. There, at one mean-value k-point, away from Γ, VASP relaxed 14 defect structures with PBEsol, and then, with r²SCAN, the best at each charge that the defect held. A relaxation stops, often at its first step in the second functional, once it is predicted to gain under 4 meV more in the first or 8 meV in the second, and that gain is counted. One that runs out of steps may have up to 50 meV left. The size correction (after Kumagai and Oba) uses a static permittivity of 9.1 to 9.2 by axis. Of two sites it is on the one that is lowest at a charge of +1, by 0.11 eV in PBEsol. Its other charges were started only there, and on another site its levels may differ.", "The band edges are HSE06's, by our DFT code, 2.2 eV apart. Aligned by the mean electrostatic potential, HSE06's valence-band top lies 0.48 eV below r²SCAN's, and its conduction-band bottom 0.22 eV above r²SCAN's, whose gap is 1.45 eV with the supercell's settings. Unless it is said below, a deep level stays put while those edges move, so its depth changes by that edge's shift.", "The defect's levels aren't settled, since at a charge of −1 a run didn't finish or didn't settle.", "The study goes on without counting those runs of the defect, so none of the numbers below is settled. As the Fermi level rises through the gap, the defect's charge goes from +2 to +1, then 0. (+2/+1) lies 0.48 eV above the valence-band top and 1.67 eV below the conduction-band bottom. (+1/0) isn't settled: at a charge of 0, not every starting structure settled in the search for a distortion that traps its electron. It isn't known whether the defect can turn negative.", "At a charge of +1, it has 4 S at 2.68 Å, where Ag had 4 S at 2.57 Å. At a charge of +2, with one unpaired electron and 62% of the atoms' spin on one Yb, it has 4 S at 2.67 Å, where Ag had 4 S at 2.57 Å.", "Formation energy, not settled: 1.01 eV with the Fermi level in mid-gap (−0.55 eV at the valence-band top and 2.06 eV or less at the conduction-band bottom), under the conditions of growth that favour the defect most, with chemical potentials, counted from the elements at 0 K, of −4.39 eV for Yb and −0.06 eV for Ag, in equilibrium with elemental Ge, solid ZnS from the Materials Project, solid GeS₂ from the Materials Project and solid Yb₈S₁₁ (structure by analogy). Where the energy is below zero, the defect would form until it had moved the Fermi level.", "At a charge of +2 the defect can capture an electron from the conduction-band bottom, which frees 1.67 eV. Its luminescence isn't settled, since its levels aren't, so these numbers are only for information. The atoms then move, by 0.8 amu^½ Å in mass-weighted distance, and give 0.06 eV to phonons, so the emission peaks at 1.61 eV. Of that relaxation, 0.05 eV is the correction for the cell's size, mostly for the ions' polarisation beyond it. The motion and its forces are only those within the cell. They relax too little within the cell for the phonons' energy to be told from noise, but by a classical estimate the band is 0.14 eV wide at half its height at 300 K. As it came, that energy is 34 meV, for a Huang–Rhys factor of 1.9, which is only for information. The two states' parabolas cross 10.0 eV up, which is the classical barrier to capture without light. Any error in HSE06's gap passes into these energies.", "At a charge of +2, +1 and −1 at least one starting structure didn't settle, or rearranged the whole cell, and is left out. Where Yb has a partly filled d or f shell, its levels are less sure, since r²SCAN misplaces such a shell. Spin–orbit coupling is left out, though it is strong in the f shell of Yb.", "These further numbers aren't settled. With a calculated band mass of 0.2 free-electron masses, a hydrogen-like model would bind the electron at a charge of 0 by roughly 0.032 eV."]}, "run_times": {"this_property": ["Our DFT code, r²SCAN single point (8 atoms, 4×4×4 k-mesh): 9 s on 4 vCPUs (Intel Xeon Platinum 8375C).", "Our DFT code, HSE06 single point with band energies (8 atoms, 5×5×5 k-mesh, bands at 2 k-points): 73 s on 16 vCPUs (AMD EPYC).", "Our DFT code, r²SCAN single point with band energies (8 atoms, 5×5×5 k-mesh, bands at 4 k-points): 8 s on 4 vCPUs (AMD EPYC).", "Our DFT code, r²SCAN DFPT Γ-point phonons, permittivity and Born charges with their ground state (8 atoms, 128 k-points, further k-points of its own for the field's response): 2.9 min on 4 vCPUs (Intel Xeon Platinum 8375C).", "pydefect, finite-size charge corrections, 11 runs: 2 to 4 s each on 4 vCPUs, summing to 30 s.", "Its runs, timed or not, include those on the perfect crystal, and any on an element, but not those behind its hull of competing phases."]}}